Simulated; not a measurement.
{"formula": "Cr2Co5Ni4", "space_group": "C2/m", "property": "Bader charges", "method": {"name": "r²SCAN, with Bader's analysis of the density", "program": "our DFT code", "known_error": "In our tests on over 100 crystals, our DFT code's and VASP's mean charges of an element differed by 0.01 e in the median, and by about 0.3 e at most, in perchlorates, where our DFT code's match a calculation with all the electrons."}, "notes": ["Sites are numbered by element in the order of the structure's list, and are given only where an element's atoms differ by 0.05 e or more.", "A Bader charge is not an oxidation state: in a salt it's usually smaller, and in an alloy it also counts how the atoms share the space.", "Our own script averages the atoms' charges, and gives any maximum of the density on a bond between two like atoms of a non-metal or metalloid to those atoms.", "Electrons between the atoms, as in an electride, count as an atom's unless the density has a maximum there.", "The remaining notes are on the crystal's structure and ground state.", "r²SCAN puts the magnetic metals Cr, Fe and Co too low in energy beside many of their compounds, so one that has been made can seem unstable, most of all where that element is among its competing phases.", "A non-collinear magnetic order, of which none was calculated, may be lower.", "r²SCAN can give a metal moments that are too large, or that the real one lacks, and can choose the wrong order."], "caution": "The crystal's structure or ground state is in some doubt; see the notes after the results.", "values": {"mean_charges_e": {"Cr": 0.72, "Co": -0.05, "Ni": -0.29}, "charges_of_unlike_sites_e": {"Co1": 0.02, "Co2": -0.1, "Co3": -0.04, "Ni1": -0.18, "Ni2": -0.41}, "mean_basin_volumes_Å3": {"Cr": 10.1, "Co": 11.3, "Ni": 11.4}}, "structure": {"cell": {"a": 13.131, "b": 3.337, "c": 5.799, "beta": 105.75}, "sites": [["Cr", "4i", 0.09, 0, 0.4563], ["Co", "2a", 0, 0, 0], ["Co", "4i", 0.2694, 0, 0.355], ["Co", "4i", 0.3644, 0, 0.83], ["Ni", "4i", 0.1834, 0, 0.9099], ["Ni", "4i", 0.4523, 0, 0.2656]], "relaxed_in": "r²SCAN", "starting_structure": "a calculated one from the Alexandria database"}, "ground_state": {"method": "r²SCAN", "program": "our DFT code", "energy_above_hull_meV_per_atom": 126, "magnetic_order": "ferrimagnetic"}, "notes_on_the_results": {"notes": ["The remaining notes are on the crystal's structure and ground state.", "In its magnetic order, a distortion shifts atoms by up to 0.03 Å, which is averaged out in the structure that is given."]}, "run_times": {"this_property": ["Our DFT code, r²SCAN single point with Bader charges (11 atoms, 864 k-points, spin-polarised): 4.5 min on 16 vCPUs (Intel Xeon)."]}}